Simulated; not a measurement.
{"property": "XPS core-level shifts at a defect", "host": "wurtzite GaN", "formula": "GaN", "space_group": "P6_3mc", "defect": "W on a site of Ga", "symbol": "W_Ga(+3)", "charge": 3, "series": ["Core-level shifts of W in wurtzite GaN", "Core-level shifts of the host's atoms around a guest on a site of Ga in wurtzite GaN"], "method": "Every value is calculated by DFT, and not measured, in the plane-wave PAW program VASP 6.6.1. The cell has 156 sites, on a lattice from r²SCAN in our DFT code, with one mean-value k-point, a cutoff of 410 eV, a finer grid for the density than usual and the PAW files Ga_d_GW, N and W_sv. The start is the lowest state of this charge in an earlier search of many sites, shapes and spins, in r²SCAN and HSE06. Its relaxation is in the meta-GGA r²SCAN, as a closed shell. That state's bonds, charges and core levels are used to choose at most three atoms, within 5.5 Å of the defect. On that structure, r²SCAN, the screened hybrid HSE06 and the GGA PBEsol give each one's binding energy as the difference of two total energies (ΔSCF), without and with a whole core hole. Its electron leaves the cell, the valence electrons relax, and the atoms and the other core electrons are held. The hole has no spin, and there is no spin–orbit coupling. Such an energy holds a constant of the PAW file, so only its shift is given, from a reference in the same supercell. Our own code aligns each cell with the perfect one by its far atoms' core levels, and takes out the potential of a charged defect's images, as Kumagai and Oba's point charges (Phys. Rev. B 89, 195205) in the crystal's calculated static permittivity. Bader charges are from critic2, with the smooth valence density summed in the whole density's basins, so they can differ from all-electron ones. The warm-ups start from neutral atoms' density, which in a charged cell draws a harmless warning from VASP's mixer (BRMIX).", "definitions": "A positive shift is to a higher binding energy. It's that between two peaks of one sample, with one Fermi level, in the limit of few defects. A defect that moves the Fermi level also moves all the peaks together, which isn't counted. A charged defect's own potential is counted, with no screening by free carriers or by a nearby defect of the other sign. The initial-state part is from the Kohn–Sham core level in the ground state, and the screening part is the rest, which is negative where the electrons screen the hole better than at the reference. The final state is the one that an SCF with a closed shell reached, and there are no satellites, widths or intensities. Few atoms lie beside a dilute defect, so a shift doesn't show that its peak could be seen. A small v is a vacancy.", "lab_check": "This method missed its lab check, whose mark was a mean miss of 25%. On 36 shifts of a host's atom with one or two known bonds changed, r²SCAN's mean miss was 0.63 eV, or 56% of the measured shifts' mean size (59% in HSE06 and 52% in PBEsol). Of the 34 that were measured at 0.3 eV or more, it gave 33 the right sign and 1 almost no shift, but it gave the smaller shift of Si–H in silicon the wrong sign. All are lines of O, C, Si, Ge or As, so no metal's line was checked, and none was measured at a lone defect in a bulk crystal. They are of the same bond at a surface, at an interface or in a film, where its strain, screening and charge differ. Our shift was too large in 13 of the 14 where our defect was charged (mostly O–H), and too small in 15 of the 22 where it was neutral. On 6 shifts between two forms of a guest, mostly in heavily doped or implanted samples, r²SCAN's mean miss was 2.55 eV (89%), with every sign right. Most of that miss is from two shifts in SiO₂ between forms of opposite charge, which it made about 2.5 times too large.", "known_error": "In our tests in r²SCAN, a cell about twice as large moved 35 shifts at 16 charged defects by a mean 0.02 eV (1.5% of their mean size) and at most 0.08, and 12 shifts at 6 neutral ones by a mean 0.04 eV (6%) and at most 0.15, at a deep defect in silicon. A cutoff of 600 eV with harder PAW files for the light elements moved 20 shifts by a mean 0.01 eV (0.7%). Like atoms' core levels in the perfect cells differ by up to 0.04 eV, and mostly by under 0.01, so a shift of under 0.1 eV means little. Searching 47 defects again, with three times the random moves, found a state that was over 0.1 eV lower at 5 of their 154 stable charges (3%), all in oxides.", "notes": ["Of the reference W_i(0): In the search for starts, the same atoms had a lower state as another defect, so this one is metastable."], "lines": [{"line": "W 4f", "atom": "W1", "which": "the defect's own W", "neighbours_in_r²SCAN": "4 N at 1.88 Å", "Bader_charge_in_r²SCAN_e": 2.42, "against": "the line of W_i(0) in the same crystal", "shift_eV": {"r²SCAN": 5.45, "HSE06": 5.95, "PBEsol": 4.99}, "agreement_between_methods": "The three methods agree on the sign. They span 0.96 eV, or 18% of their mean size.", "parts_in_r²SCAN_eV": {"initial_state": 5.44, "screening": 0.01}, "alignment_and_images_included_in_r²SCAN_eV": 0.9, "reference_sites_in_r²SCAN": [{"neighbours": "3 N at 1.81 to 2.25 Å and 3 Ga at 2.30 to 2.53 Å", "Bader_charge_e": 0.79}]}, {"line": "N 1s", "atom": "N2", "which": "the N whose bonds the defect changes most, or one of several such, which is on or near a site of its own, 1.9 Å from the nearest part of the defect", "neighbours_in_r²SCAN": "1 W at 1.88 Å and 3 Ga at 2.08 Å", "Bader_charge_in_r²SCAN_e": -1.48, "against": "the line of N in the perfect crystal", "note": "With the hole the far atoms feel only part of the charge that they do of a hole in the perfect crystal (65% in r²SCAN and 65% in PBEsol). So some charge may have fallen towards that hole, or another final state may lie close by, and this shift is less sure.", "shift_eV": {"r²SCAN": 2.13, "HSE06": 2.22, "PBEsol": 2.02}, "agreement_between_methods": "The three methods agree on the sign. They span 0.20 eV, or 9% of their mean size.", "parts_in_r²SCAN_eV": {"initial_state": 2.35, "screening": -0.22}, "alignment_and_images_included_in_r²SCAN_eV": 1.01, "reference_sites_in_r²SCAN": [{"neighbours": "4 Ga at 1.95 Å", "Bader_charge_e": -1.61}]}, {"line": "Ga 2p", "atom": "Ga16", "which": "of the Ga at and around the defect, the one with the largest initial-state shift, which is on or near a site of its own, 3.3 Å from the nearest part of the defect", "neighbours_in_r²SCAN": "4 N at 1.91 to 2.08 Å", "Bader_charge_in_r²SCAN_e": 1.62, "against": "the line of Ga in the perfect crystal", "shift_eV": {"r²SCAN": 1.39, "HSE06": 1.43, "PBEsol": 1.35}, "agreement_between_methods": "The three methods agree on the sign. They span 0.08 eV, or 6% of their mean size.", "parts_in_r²SCAN_eV": {"initial_state": 1.43, "screening": -0.04}, "alignment_and_images_included_in_r²SCAN_eV": 0.98, "reference_sites_in_r²SCAN": [{"neighbours": "4 N at 1.95 Å", "Bader_charge_e": 1.61}]}], "structure_in_r²SCAN": {"shape": "One W lies on a 4-fold site of Ga, with 4 N at 1.88 Å.", "largest_force_eV_per_Å": 0.03, "triplet_above_the_closed_shell_at_this_structure_and_k_point_eV": 2.34, "nearest_and_most_shifted_atoms": {"columns": "atom, x, y and z (Å from the defect's middle), Bader charge (e), and initial-state shift (eV; Ga 2p, N 1s and W 4f) from its own site in the perfect crystal, or for one of the defect's own atoms from its reference", "rows": ["W1 0.000 0.000 0.000 +2.42 +5.44", "N2 0.000 0.000 1.877 -1.48 +2.35", "N3 1.548 -0.893 -0.591 -1.50 +2.26", "N4 -0.001 1.787 -0.592 -1.50 +2.26", "N5 -1.549 -0.892 -0.591 -1.50 +2.25", "N6 0.000 0.000 -3.191 -1.61 +1.27", "Ga7 0.001 1.861 -2.672 +1.62 +1.39", "Ga8 1.612 -0.930 -2.673 +1.62 +1.38", "Ga9 -1.613 -0.930 -2.675 +1.62 +1.39", "Ga10 -1.604 -2.854 0.055 +1.62 +1.39", "Ga11 1.603 -2.855 0.054 +1.62 +1.39", "Ga12 3.274 0.042 0.054 +1.62 +1.38", "Ga13 1.673 2.815 0.054 +1.62 +1.39", "Ga14 -1.672 2.817 0.055 +1.62 +1.39", "Ga15 -3.275 0.041 0.055 +1.62 +1.39", "Ga16 1.674 -0.964 2.655 +1.62 +1.43", "Ga17 0.000 1.934 2.655 +1.62 +1.43", "Ga18 -1.676 -0.966 2.655 +1.62 +1.43"]}, "references": {"W_i(0)": "One W lies between the sites, with 3 N at 1.81 to 2.25 Å and 3 Ga at 2.30 to 2.53 Å. Of the host's other atoms, these have drawn apart: Ga–N from 1.95 to 2.62 Å and Ga–N from 1.95 to 2.66 Å."}, "primitive_cell_Å": ["3.1839 0.0000 0.0000", "-1.5920 2.7574 0.0000", "0.0000 0.0000 5.1846"], "supercell_matrix": [[3, -1, 1], [-2, -3, 2], [1, -2, -2]], "nearest_image_Å": 12.6}, "run_times": ["r²SCAN relaxation in VASP, with core levels and a triplet's single point, 2 runs (156 to 157 atoms): 925 to 1,458 s each on 16 vCPUs (AMD EPYC).", "r²SCAN relaxation of the perfect cell in VASP, with core levels (156 atoms): 701 s on 16 vCPUs (AMD EPYC).", "r²SCAN single point in VASP, and its Bader charges in critic2, 3 runs (156 to 157 atoms): 591 to 661 s each on 16 vCPUs (AMD EPYC).", "r²SCAN single points without a core hole and with each, in VASP, from a semilocal warm-up, 4 runs (156 to 157 atoms): 970 to 2,614 s each on 16 vCPUs (AMD EPYC).", "HSE06 single point without a core hole, in VASP, from a semilocal warm-up, 3 runs (156 to 157 atoms): 3,015 to 3,562 s each on 16 vCPUs (AMD EPYC, Intel Xeon).", "HSE06 single point with a core hole, in VASP, from a semilocal warm-up, 6 runs (156 to 157 atoms): 1,786 to 3,261 s each on 16 vCPUs (AMD EPYC, Intel Xeon).", "PBEsol single points without a core hole and with each, in VASP, from a semilocal warm-up, 4 runs (156 to 157 atoms): 486 to 2,092 s each on 16 vCPUs (AMD EPYC, Intel Xeon).", "PBEsol single point without a core hole, in VASP, from a semilocal warm-up (156 atoms): 181 s on 16 vCPUs (Intel Xeon)."]}